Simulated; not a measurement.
{"formula": "Ca3Zr2O7", "space_group": "Cmcm", "property": "refractive index and optical absorption", "method": {"name": "r²SCAN by independent particles, moved to HSE06's gap, without excitons, local fields, phonons or spin–orbit coupling", "program": "dft", "known_error": "In our tests on 54 crystals with direct gaps over 1.2 eV, it missed the refractive index measured below the gap by 3% on average, while Abbe numbers were about a quarter too high, and absorption near the edge was often only half the measured."}, "notes": ["The remaining notes are on the crystal's structure and ground state.", "The gap in r²SCAN is typically 20 to 30% too narrow, by our tests."], "caution": "The crystal's structure or ground state is in some doubt; see the notes after the results.", "structure": {"cell": {"a": 19.847, "b": 5.753, "c": 5.738}, "sites": [["Ca", "4c", 0, 0.2217, 0.25], ["Ca", "8g", 0.1923, 0.2435, 0.25], ["Zr", "8g", 0.1014, 0.745, 0.25], ["O", "4c", 0, 0.6296, 0.25], ["O", "8e", 0.0763, 0, 0], ["O", "8e", 0.3726, 0, 0], ["O", "8g", 0.2008, 0.8529, 0.25]], "relaxed_in": "r²SCAN", "starting_structure": "a calculated one from the Materials Project"}, "values": {"refractive_index_at_long_wavelengths": 1.94, "electronic_permittivity": 3.76, "refractive_index_at_589_nm": 1.98, "refractive_index_at_589_nm_by_polarisation": {"along a": 2.0, "along b": 1.98, "along c": 1.95}, "birefringence_at_long_wavelengths": 0.051, "birefringence_at_589_nm": 0.055, "abbe_number": 38, "onset_of_direct_absorption_at_1_per_μm_eV": 5.47, "onset_above_band_gap_eV": 0.43, "onset_of_direct_absorption_at_10_per_μm_eV": 6.12, "direct_absorption_at_589_nm_per_μm": 0, "efficiency_of_an_ideal_solar_cell_0.5_μm_thick_by_direct_absorption_percent": 0.0}, "ground_state": {"method": "r²SCAN", "program": "dft", "energy_above_hull_meV_per_atom": 61, "magnetic_order": "none"}, "notes_on_the_results": {"notes": ["Every transition is moved up by 0.98 eV, which makes the least direct gap 5.04 eV, as in HSE06. That is also its band gap.", "The transition across r²SCAN's least direct gap, at Γ, is weak: its Kane energy 2|p|²/m is 0.25 eV, as a mean over polarisations (0.00 along a, 0.00 along b and 0.75 along c). The first transition at that point whose mean Kane energy is 1 eV or more lies 0.62 eV higher.", "Direct absorption that is under 1 per μm, but can still matter in a thick piece, begins at the least direct gap of 5.04 eV.", "Some polarisation reaches 1 per μm at 5.24 eV, and at 6.01 eV all of them do, a spread of 0.77 eV. By axis, it is first reached at 6.01 eV along a, 5.51 eV along b and 5.24 eV along c.", "Up to 12 eV, the mean ε₂, smoothed, has peaks of 6.5 at 7.5 eV and 4.9 at 9.2 eV.", "The onsets share the error of HSE06's gap. In our tests on crystals other than halides to which it gave 4 to 6 eV, HSE06 missed 14 measured band gaps by 0.4 eV on average, nearly always too narrow, and 28 edges of absorption by as much, either way.", "The remaining notes are on the crystal's structure and ground state.", "Another structure of this formula, one built by analogy in space group Cmc2_1, lies 37 meV per atom below the crystal."]}, "run_times": {"this_property": ["HSE06 single point with band energies (24 atoms, 20 k-points, bands at 1 k-point): 20 s on 16 vCPUs (AMD EPYC).", "r²SCAN single point with independent-particle optics, 2 runs (24 atoms, 75 k-points): 44 s (1 k-point for the optics, 92 empty bands) and 14 min (121 empty bands) on 4 vCPUs (Intel Xeon).", "Together these used 64 vCPU-minutes."]}}